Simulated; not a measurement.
{"material": "amorphous Si₃N₄ on monolayer MoS₂", "family": "amorphous insulators on monolayer channels", "design": {"channel": "MoS2", "host": "Si", "guest": null, "share": 0.3, "nitrogen": 1}, "what": "one periodic stack of amorphous Si₃N₄ and monolayer MoS₂, with two interfaces", "formula": "Mo12H8N88S24Si64", "method": "A stack is periodic, with one perfect trigonal prismatic sheet of 12 formula units between the two faces of a film of the insulator. The film was melted and quenched alone by the learned potential PET-MAD, with every mass set to 25 u, and four hydrogens on each face, which extra anions balance (two H₂O in an oxide). Restraints kept it within 21 Å, the anions apart, and each hydrogen on an anion near its face. That potential, with D3's dispersion, laid the sheet on the film and set the stack's height. Then r²SCAN+rVV10 relaxed its atoms for up to about eight steps at Γ, and r²SCAN at one other k-point lined up the sheet and the film's middle by the potentials at their atoms. The insulator's edges are medians over 4 cells of the glass alone, which PET-MAD quenched and r²SCAN relaxed. They are from PBE0 with 1/ε∞ of exact exchange, in one snapshot of PET-MAD's zero-point and 300 K vibrations. The sheet is cut from the 2H crystal, as r²SCAN+rVV10 relaxes that. Its edges are the free sheet's in HSE06, each moved as spin–orbit coupling moves r²SCAN's. The code is our DFT code, but for the crystal, the spin–orbit shifts and the glass's ε∞, which are VASP's.", "check_against_measurements": {"summary": "This method failed its check, against 20 barriers for holes by photoemission on MoS₂ and WS₂ of one or more layers. A change of insulator was 1.31 eV off (root mean square), where 0.5 was allowed and predicting no change gives 1.28. The values were 1.0 eV off, and the worst, one each of TiO₂ and ZnO, 2.5 eV. Three changes of channel on silica were 0.95 eV off, against 0.57. Six conduction edges by internal photoemission were from 0.4 eV too low to 1.4 eV too high. These figures are from before hydrogen was tethered to the anions in the melt. The channel's gap, which the barrier for electrons subtracts, is unchecked, as are the density, the permittivity and the bonds.", "properties": {}}, "caveats": ["The barriers rest on the dipoles of the film's faces, which the potential and the assumed amount of hydrogen set, and the standard errors leave that out. The potential feels no long-range field, and nothing keeps a film unpolarised. So a stack's barriers are for the film's middle, between faces whose own can differ by 2 eV. An insulator that is grown on a sheet may meet it quite differently, and its screening of the sheet's gap isn't included.", "A stack has a gap if r²SCAN gives it over 0.3 eV at its one k-point. The others are averaged in, and the mean is unsound if they are the majority.", "By our own rule, a cell is partly crystallised if its cations' strongest Bragg peak is over half a perfect crystal's. Glassy ones have 0.15 to 0.4 of it, and some lie between.", "The hybrid's gaps of these glasses can miss those of real films by about 2 eV either way. Silica's is 9.9 eV against a measured 8.9 (Afanas'ev and Stesmans, 2000).", "The quick quench leaves defects in some films, such as molecules of water, or silicon with under four anions."], "this_stack": {"electron_barrier_ev": 1.386, "hole_barrier_ev": 1.18, "r2scan_gap_at_one_k_point_ev": 1.339}, "mean_of_all_stacks": {"electron_barrier_ev": 1.684, "hole_barrier_ev": 0.883, "percent_with_a_gap": 62.5}, "partly_crystallised": false, "strongest_bragg_peak_of_the_cations": 0.176, "closest_pair_across_without_hydrogen": {"atoms": "S–N", "angstrom": 2.92}, "hydrogens_on_no_anion": 0, "oxygens_with_two_or_more_hydrogens": 0, "silicons_with_under_four_anions": 7, "quench_ps": 13.8, "structure_from_learned_potential": {"lattice_angstrom": [[11.0, 0.0, 0.0], [-5.5, 9.526, 0.0], [0.0, 0.0, 26.838]], "sites_fractional": [["Mo", 0.1381, 0.6342, 0.0553], ["S", 0.8069, 0.3033, 0.9955], ["S", 0.8072, 0.3029, 0.1107], ["Mo", 0.3047, 0.9686, 0.0541], ["S", 0.9742, 0.6361, 0.9967], ["S", 0.9719, 0.6366, 0.1125], ["Mo", 0.1391, 0.1354, 0.0542], ["S", 0.8052, 0.8011, 0.9963], ["S", 0.8058, 0.8031, 0.1122], ["Mo", 0.3055, 0.4687, 0.0548], ["S", 0.9729, 0.1357, 0.9959], ["S", 0.9719, 0.1356, 0.1117], ["Mo", 0.4732, 0.8018, 0.0549], ["S", 0.1404, 0.4699, 0.9965], ["S", 0.1381, 0.4679, 0.1128], ["Mo", 0.4716, 0.3015, 0.0547], ["S", 0.1387, 0.9689, 0.9961], ["S", 0.1387, 0.9693, 0.1122], ["Mo", 0.6388, 0.6349, 0.0546], ["S", 0.3059, 0.3031, 0.9966], ["S", 0.3051, 0.3014, 0.1127], ["Mo", 0.8054, 0.9686, 0.0539], ["S", 0.472, 0.6349, 0.9969], ["S", 0.4729, 0.6354, 0.1128], ["Mo", 0.6389, 0.1355, 0.0535], ["S", 0.3045, 0.7986, 0.9983], ["S", 0.3062, 0.8033, 0.1127], ["Mo", 0.8063, 0.4694, 0.0539], ["S", 0.4712, 0.136, 0.9964], ["S", 0.4708, 0.1346, 0.1112], ["Mo", 0.9724, 0.8023, 0.0543], ["S", 0.6375, 0.4678, 0.9968], ["S", 0.6392, 0.4682, 0.1124], ["Mo", 0.9733, 0.3028, 0.0537], ["S", 0.6381, 0.9674, 0.9961], ["S", 0.6401, 0.9699, 0.1118], ["N", 0.8398, 0.9444, 0.4288], ["Si", 0.9471, 0.0409, 0.7459], ["Si", 0.5444, 0.2712, 0.6752], ["N", 0.5417, 0.6, 0.4355], ["N", 0.153, 0.8287, 0.5588], ["Si", 0.7631, 0.9161, 0.3699], ["N", 0.8439, 0.3493, 0.3771], ["N", 0.1807, 0.6177, 0.5456], ["Si", 0.6932, 0.0441, 0.2914], ["Si", 0.7571, 0.3602, 0.76], ["N", 0.6835, 0.3549, 0.6328], ["Si", 0.6784, 0.1569, 0.8411], ["N", 0.8114, 0.7407, 0.8136], ["N", 0.3659, 0.7687, 0.8101], ["N", 0.1876, 0.4781, 0.2671], ["N", 0.9251, 0.1745, 0.7217], ["N", 0.3698, 0.7339, 0.2993], ["Si", 0.0886, 0.7658, 0.6442], ["Si", 0.489, 0.0664, 0.7517], ["N", 0.5494, 0.4263, 0.3577], ["N", 0.6204, 0.2399, 0.8818], ["N", 0.1587, 0.0326, 0.4095], ["N", 0.3373, 0.0461, 0.7257], ["Si", 0.6973, 0.2965, 0.2482], ["Si", 0.1504, 0.9589, 0.5237], ["Si", 0.6184, 0.0069, 0.5597], ["Si", 0.4624, 0.1144, 0.4879], ["N", 0.0829, 0.8689, 0.3309], ["Si", 0.5191, 0.7301, 0.4246], ["Si", 0.4618, 0.7646, 0.7578], ["N", 0.3835, 0.3168, 0.7788], ["Si", 0.1236, 0.2277, 0.5667], ["N", 0.3902, 0.9424, 0.4731], ["N", 0.8295, 0.1831, 0.4566], ["N", 0.1303, 0.7036, 0.4542], ["N", 0.0654, 0.3028, 0.3448], ["N", 0.116, 0.3505, 0.7906], ["Si", 0.4479, 0.4692, 0.3977], ["Si", 0.2092, 0.4717, 0.7419], ["Si", 0.2971, 0.354, 0.6503], ["Si", 0.87, 0.1821, 0.5845], ["Si", 0.4434, 0.1113, 0.8737], ["Si", 0.0067, 0.9859, 0.4417], ["N", 0.3509, 0.7017, 0.4528], ["N", 0.4999, 0.0658, 0.8146], ["Si", 0.2827, 0.785, 0.5753], ["N", 0.1146, 0.0666, 0.7337], ["N", 0.8809, 0.4653, 0.7153], ["N", 0.815, 0.8142, 0.3394], ["N", 0.8683, 0.5854, 0.3179], ["Si", 0.9197, 0.6181, 0.257], ["N", 0.1634, 0.5961, 0.7495], ["Si", 0.4791, 0.264, 0.3856], ["Si", 0.9168, 0.7407, 0.3512], ["N", 0.3174, 0.4111, 0.8714], ["N", 0.012, 0.2741, 0.5399], ["N", 0.9107, 0.7742, 0.2476], ["N", 0.7946, 0.0706, 0.3457], ["N", 0.4577, 0.8473, 0.5574], ["Si", 0.2852, 0.818, 0.4309], ["N", 0.3704, 0.1379, 0.3437], ["N", 0.1052, 0.567, 0.3527], ["Si", 0.1749, 0.6477, 0.8147], ["N", 0.2676, 0.8137, 0.6394], ["Si", 0.2261, 0.3798, 0.3087], ["N", 0.4106, 0.3284, 0.6874], ["Si", 0.1963, 0.4342, 0.8481], ["N", 0.4635, 0.1147, 0.6407], ["N", 0.6778, 0.8787, 0.2692], ["N", 0.3153, 0.8845, 0.3741], ["Si", 0.8577, 0.6164, 0.8294], ["Si", 0.1793, 0.5927, 0.4808], ["Si", 0.6462, 0.4058, 0.8614], ["N", 0.5698, 0.1375, 0.5386], ["N", 0.6006, 0.8789, 0.4637], ["N", 0.0205, 0.6602, 0.8044], ["N", 0.9297, 0.3313, 0.631], ["Si", 0.7667, 0.7784, 0.2762], ["N", 0.0109, 0.8671, 0.4828], ["N", 0.7729, 0.021, 0.5384], ["Si", 0.971, 0.694, 0.4651], ["N", 0.8226, 0.464, 0.2264], ["Si", 0.1504, 0.4516, 0.3832], ["N", 0.9755, 0.6044, 0.6185], ["N", 0.6251, 0.1782, 0.2], ["Si", 0.4537, 0.8409, 0.4934], ["Si", 0.6071, 0.1935, 0.6008], ["N", 0.0448, 0.9011, 0.6447], ["Si", 0.4761, 0.4726, 0.7408], ["Si", 0.7398, 0.9249, 0.8244], ["N", 0.6053, 0.2384, 0.7306], ["N", 0.7695, 0.8032, 0.8548], ["Si", 0.3784, 0.9572, 0.6755], ["N", 0.3869, 0.9451, 0.8934], ["N", 0.0578, 0.7581, 0.7081], ["N", 0.3898, 0.5738, 0.7447], ["N", 0.1055, 0.703, 0.2575], ["Si", 0.3627, 0.1783, 0.2805], ["N", 0.2809, 0.329, 0.5912], ["N", 0.6993, 0.1069, 0.6106], ["N", 0.5373, 0.0244, 0.3029], ["N", 0.1112, 0.4339, 0.4489], ["Si", 0.0022, 0.2636, 0.6693], ["N", 0.3286, 0.1656, 0.8683], ["Si", 0.2286, 0.9837, 0.3624], ["Si", 0.1108, 0.8717, 0.2673], ["N", 0.8046, 0.2565, 0.7987], ["N", 0.9086, 0.65, 0.4052], ["N", 0.6325, 0.8179, 0.7759], ["Si", 0.7266, 0.735, 0.7567], ["Si", 0.012, 0.0018, 0.6106], ["Si", 0.0113, 0.2689, 0.4752], ["Si", 0.0232, 0.6332, 0.5549], ["Si", 0.1882, 0.6262, 0.2916], ["Si", 0.3995, 0.3363, 0.8457], ["N", 0.1517, 0.5493, 0.864], ["N", 0.4722, 0.916, 0.7203], ["Si", 0.2943, 0.1744, 0.7379], ["Si", 0.5285, 0.7343, 0.298], ["N", 0.3365, 0.3284, 0.2837], ["N", 0.5494, 0.3069, 0.2678], ["N", 0.7906, 0.551, 0.8876], ["N", 0.642, 0.5794, 0.7296], ["Si", 0.9399, 0.2296, 0.7835], ["Si", 0.7666, 0.0046, 0.4739], ["Si", 0.0253, 0.8924, 0.709], ["Si", 0.4386, 0.8852, 0.3351], ["N", 0.5644, 0.8124, 0.3648], ["Si", 0.5229, 0.4376, 0.2948], ["N", 0.7354, 0.4553, 0.8043], ["N", 0.2446, 0.0287, 0.2525], ["N", 0.589, 0.6188, 0.2807], ["Si", 0.9323, 0.5316, 0.3659], ["N", 0.987, 0.1391, 0.623], ["N", 0.0922, 0.0565, 0.5574], ["Si", 0.8907, 0.2472, 0.3339], ["N", 0.5745, 0.2133, 0.4325], ["Si", 0.0211, 0.6154, 0.742], ["Si", 0.7422, 0.2471, 0.4236], ["Si", 0.4654, 0.9057, 0.847], ["N", 0.6506, 0.9895, 0.8566], ["N", 0.0854, 0.1642, 0.464], ["N", 0.3035, 0.1107, 0.499], ["Si", 0.8654, 0.4403, 0.6488], ["N", 0.7987, 0.2284, 0.2787], ["Si", 0.2448, 0.175, 0.4504], ["N", 0.9004, 0.0639, 0.8051], ["N", 0.3129, 0.4788, 0.3644], ["N", 0.18, 0.3753, 0.6858], ["N", 0.3856, 0.3079, 0.4269], ["N", 0.9029, 0.5758, 0.5115], ["N", 0.8659, 0.8723, 0.7236], ["H", 0.8494, 0.4592, 0.1907], ["H", 0.6774, 0.1298, 0.1883], ["H", 0.2354, 0.4948, 0.2334], ["H", 0.5239, 0.1042, 0.2065], ["H", 0.8508, 0.8475, 0.8795], ["H", 0.2351, 0.1188, 0.886], ["H", 0.3526, 0.8987, 0.9269], ["H", 0.7907, 0.6048, 0.9179]]}, "structure_after_r2scan": {"lattice_angstrom": [[11.0, 0.0, 0.0], [-5.5, 9.526, 0.0], [0.0, 0.0, 26.838]], "sites_fractional": [["Mo", 0.1266, 0.6115, 0.0535], ["S", 0.7948, 0.2804, 0.9942], ["S", 0.7959, 0.2804, 0.11], ["Mo", 0.2923, 0.9455, 0.0527], ["S", 0.9617, 0.6132, 0.9952], ["S", 0.9604, 0.6133, 0.1112], ["Mo", 0.1272, 0.1127, 0.0531], ["S", 0.7934, 0.7792, 0.995], ["S", 0.7938, 0.7803, 0.1114], ["Mo", 0.294, 0.4466, 0.0534], ["S", 0.9609, 0.1125, 0.9944], ["S", 0.9605, 0.1132, 0.111], ["Mo", 0.461, 0.7797, 0.0536], ["S", 0.1285, 0.4468, 0.9946], ["S", 0.1265, 0.4451, 0.1116], ["Mo", 0.4594, 0.28, 0.0534], ["S", 0.1262, 0.9459, 0.9944], ["S", 0.127, 0.9462, 0.1115], ["Mo", 0.6268, 0.6129, 0.0534], ["S", 0.2934, 0.2804, 0.9951], ["S", 0.2929, 0.2793, 0.1118], ["Mo", 0.7938, 0.9465, 0.0529], ["S", 0.4607, 0.6133, 0.9951], ["S", 0.4608, 0.6131, 0.1119], ["Mo", 0.6274, 0.1137, 0.0526], ["S", 0.2928, 0.7765, 0.9961], ["S", 0.2934, 0.7796, 0.1117], ["Mo", 0.7938, 0.4464, 0.0528], ["S", 0.4596, 0.1147, 0.9952], ["S", 0.4585, 0.1116, 0.1102], ["Mo", 0.9604, 0.7798, 0.0532], ["S", 0.6254, 0.4457, 0.9952], ["S", 0.6271, 0.4459, 0.1117], ["Mo", 0.9616, 0.28, 0.0523], ["S", 0.6265, 0.9459, 0.9948], ["S", 0.628, 0.9478, 0.1112], ["N", 0.8437, 0.9501, 0.4291], ["Si", 0.9498, 0.0453, 0.7465], ["Si", 0.5472, 0.2765, 0.6761], ["N", 0.544, 0.6052, 0.4366], ["N", 0.1554, 0.8334, 0.5607], ["Si", 0.7665, 0.9213, 0.37], ["N", 0.8478, 0.3546, 0.3772], ["N", 0.1851, 0.6245, 0.5456], ["Si", 0.696, 0.0499, 0.2919], ["Si", 0.7611, 0.3651, 0.7606], ["N", 0.6863, 0.3591, 0.6338], ["Si", 0.6798, 0.16, 0.8416], ["N", 0.813, 0.7438, 0.8144], ["N", 0.3696, 0.7711, 0.8107], ["N", 0.191, 0.484, 0.2668], ["N", 0.9288, 0.1799, 0.7224], ["N", 0.3725, 0.74, 0.2995], ["Si", 0.0917, 0.7721, 0.6432], ["Si", 0.4928, 0.0714, 0.7524], ["N", 0.5511, 0.4319, 0.3578], ["N", 0.6214, 0.2441, 0.8819], ["N", 0.1609, 0.0372, 0.4102], ["N", 0.3414, 0.0519, 0.7265], ["Si", 0.6994, 0.3007, 0.2483], ["Si", 0.1532, 0.9633, 0.5244], ["Si", 0.622, 0.0117, 0.56], ["Si", 0.4659, 0.1206, 0.4882], ["N", 0.0859, 0.876, 0.3304], ["Si", 0.5226, 0.7359, 0.4245], ["Si", 0.4655, 0.7686, 0.7581], ["N", 0.3866, 0.3217, 0.7796], ["Si", 0.1281, 0.2336, 0.5651], ["N", 0.3932, 0.948, 0.4738], ["N", 0.8335, 0.1883, 0.4565], ["N", 0.1333, 0.7095, 0.4546], ["N", 0.0692, 0.3094, 0.3442], ["N", 0.1202, 0.3563, 0.7915], ["Si", 0.4516, 0.4753, 0.3982], ["Si", 0.2123, 0.4762, 0.7423], ["Si", 0.2993, 0.36, 0.6504], ["Si", 0.8724, 0.1851, 0.5846], ["Si", 0.4444, 0.1139, 0.8749], ["Si", 0.0096, 0.9904, 0.443], ["N", 0.3543, 0.7083, 0.4524], ["N", 0.5021, 0.0677, 0.8155], ["Si", 0.2874, 0.79, 0.5759], ["N", 0.1179, 0.0712, 0.7334], ["N", 0.8844, 0.4706, 0.7159], ["N", 0.8183, 0.8204, 0.339], ["N", 0.8709, 0.5912, 0.3176], ["Si", 0.9222, 0.6235, 0.2565], ["N", 0.1661, 0.6005, 0.7501], ["Si", 0.4812, 0.2689, 0.3853], ["Si", 0.9205, 0.7471, 0.3509], ["N", 0.3242, 0.4197, 0.8719], ["N", 0.0134, 0.2792, 0.54], ["N", 0.9141, 0.7804, 0.2476], ["N", 0.7978, 0.0765, 0.3462], ["N", 0.462, 0.8523, 0.5575], ["Si", 0.2878, 0.825, 0.4312], ["N", 0.3708, 0.1438, 0.3437], ["N", 0.1067, 0.5719, 0.352], ["Si", 0.1786, 0.6531, 0.8151], ["N", 0.2717, 0.8194, 0.6398], ["Si", 0.2302, 0.3863, 0.3085], ["N", 0.4126, 0.3326, 0.6881], ["Si", 0.2019, 0.4415, 0.8487], ["N", 0.466, 0.1202, 0.6418], ["N", 0.6803, 0.8847, 0.2693], ["N", 0.318, 0.8909, 0.3745], ["Si", 0.861, 0.6215, 0.83], ["Si", 0.1831, 0.5986, 0.4807], ["Si", 0.649, 0.4101, 0.8621], ["N", 0.5725, 0.1422, 0.5395], ["N", 0.6045, 0.884, 0.4641], ["N", 0.0246, 0.6663, 0.805], ["N", 0.9307, 0.3359, 0.6316], ["Si", 0.769, 0.7844, 0.276], ["N", 0.0129, 0.8708, 0.4839], ["N", 0.7767, 0.0269, 0.5388], ["Si", 0.9733, 0.6988, 0.4649], ["N", 0.8239, 0.4687, 0.2262], ["Si", 0.1532, 0.4579, 0.3827], ["N", 0.9776, 0.6091, 0.6185], ["N", 0.6257, 0.1797, 0.201], ["Si", 0.4571, 0.8462, 0.4934], ["Si", 0.6092, 0.1974, 0.6016], ["N", 0.045, 0.9049, 0.6448], ["Si", 0.4787, 0.4765, 0.7412], ["Si", 0.743, 0.9288, 0.8256], ["N", 0.6085, 0.2438, 0.7316], ["N", 0.775, 0.8088, 0.856], ["Si", 0.3809, 0.9618, 0.6763], ["N", 0.3862, 0.9459, 0.8933], ["N", 0.0615, 0.7634, 0.7077], ["N", 0.3932, 0.5782, 0.7444], ["N", 0.1079, 0.709, 0.257], ["Si", 0.3648, 0.1839, 0.2802], ["N", 0.2821, 0.3358, 0.5914], ["N", 0.7019, 0.1113, 0.6112], ["N", 0.5414, 0.0323, 0.3041], ["N", 0.1144, 0.4396, 0.4487], ["Si", 0.0039, 0.2686, 0.6695], ["N", 0.332, 0.171, 0.8698], ["Si", 0.2304, 0.9893, 0.3625], ["Si", 0.1126, 0.8775, 0.2667], ["N", 0.8067, 0.2596, 0.7993], ["N", 0.9106, 0.6552, 0.405], ["N", 0.6354, 0.8212, 0.7771], ["Si", 0.7298, 0.7389, 0.7576], ["Si", 0.0156, 0.0088, 0.6112], ["Si", 0.0143, 0.2753, 0.4754], ["Si", 0.0263, 0.6375, 0.555], ["Si", 0.1907, 0.632, 0.2912], ["Si", 0.4031, 0.3412, 0.8465], ["N", 0.156, 0.5552, 0.8646], ["N", 0.4743, 0.9198, 0.7215], ["Si", 0.2975, 0.1799, 0.7385], ["Si", 0.5311, 0.7405, 0.2986], ["N", 0.3398, 0.3344, 0.2833], ["N", 0.5519, 0.3127, 0.2675], ["N", 0.7916, 0.5569, 0.8883], ["N", 0.6454, 0.5831, 0.7302], ["Si", 0.9436, 0.2348, 0.7843], ["Si", 0.77, 0.0099, 0.4742], ["Si", 0.0275, 0.8966, 0.709], ["Si", 0.4398, 0.8919, 0.3349], ["N", 0.5684, 0.8175, 0.365], ["Si", 0.5258, 0.4436, 0.2946], ["N", 0.7399, 0.4594, 0.8054], ["N", 0.2479, 0.0342, 0.2518], ["N", 0.5916, 0.6254, 0.2806], ["Si", 0.9345, 0.5367, 0.3655], ["N", 0.9872, 0.1432, 0.6234], ["N", 0.0953, 0.0615, 0.5579], ["Si", 0.8944, 0.2527, 0.3338], ["N", 0.576, 0.2171, 0.4327], ["Si", 0.025, 0.6217, 0.7424], ["Si", 0.7444, 0.2512, 0.4234], ["Si", 0.4683, 0.908, 0.8477], ["N", 0.6535, 0.9934, 0.8576], ["N", 0.0894, 0.1703, 0.4654], ["N", 0.3062, 0.1153, 0.4997], ["Si", 0.8688, 0.4462, 0.6492], ["N", 0.8015, 0.2338, 0.2787], ["Si", 0.2484, 0.1803, 0.4509], ["N", 0.9032, 0.0688, 0.8057], ["N", 0.3167, 0.4845, 0.3647], ["N", 0.1818, 0.38, 0.6861], ["N", 0.3884, 0.3135, 0.4272], ["N", 0.9068, 0.5807, 0.5114], ["N", 0.8685, 0.8768, 0.7244], ["H", 0.8515, 0.4641, 0.1905], ["H", 0.6682, 0.1196, 0.1922], ["H", 0.2394, 0.5014, 0.2332], ["H", 0.5203, 0.1178, 0.2043], ["H", 0.859, 0.856, 0.8794], ["H", 0.231, 0.1155, 0.8812], ["H", 0.3479, 0.8971, 0.9263], ["H", 0.788, 0.6133, 0.9173]]}, "definitions": "The barrier for holes is the channel's valence edge less the insulator's, and that for electrons is the insulator's conduction edge less the channel's. By our own rule, the glass's valence edge passes over one filled level for every 20 anions, which in oxides usually puts it 0.2 to 0.7 eV under the highest, and with nitrogen can put it further. Its conduction edge passes over up to as many empty levels that are spread over fewer than ten atoms.", "run_times": ["r²SCAN and HSE06 on the channel in our DFT code, 2 runs (3 to 12 atoms): 8 to 30 s each on 16 vCPUs (AMD EPYC, Intel Xeon).", "melt, quench and vibrations of the glass with PET-MAD, 6 runs (133 atoms): 1,193 to 2,616 s each on 4 vCPUs (AMD EPYC, Intel Xeon).", "r²SCAN relaxation of the glass in our DFT code, 4 runs (133 atoms): 79 to 290 s each on 16 vCPUs (AMD EPYC, Intel Xeon).", "levels of the glass in our DFT code, once with HSE06 and twice with dielectric-dependent PBE0, 4 runs (133 atoms): 159 to 554 s each on 16 vCPUs (AMD EPYC).", "r²SCAN relaxation of the glass in our DFT code, with no result, 2 runs: 426 to 489 s each on 16 vCPUs (AMD EPYC, Intel Xeon).", "melt and quench of the film with PET-MAD, 16 runs (160 atoms): 2,621 to 3,256 s each on 4 vCPUs (AMD EPYC).", "relaxation of the sheet on the film with PET-MAD and D3, 16 runs (196 atoms): 374 to 828 s each on 4 vCPUs (AMD EPYC, Intel Xeon).", "r²SCAN+rVV10 relaxation of the stack in our DFT code, 16 runs (196 atoms): 67 to 146 s each on 16 vCPUs (AMD EPYC)."]}